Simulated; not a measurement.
{"material": "amorphous Hf₀.₉Si₀.₁O₂ on Si₃Ge", "family": "amorphous insulators on silicon, germanium and other cubic channels", "design": {"channel": "Si3Ge", "host": "Hf", "guest": "Si", "share": 0.1, "nitrogen": 0}, "what": "one periodic stack of amorphous Hf₀.₉Si₀.₁O₂ and Si₃Ge(001), with two interfaces", "formula": "Hf34Ge24O92Si68", "method": "A stack is periodic, with two abrupt interfaces on Si₃Ge(001), and has no native oxide, interlayer, hydrogen or fixed charge. The insulator has just enough extra anions to take the electrons of the faces' cut bonds. The channel is an unstrained, ordered cell of eight atoms, and not a random alloy. The insulator was melted and quenched between the faces by the learned potential PET-MAD, with every mass set to 25 u, under restraints that keep the channel whole, its back bonds free of anions, the anions apart and the film unpolarised. Then r²SCAN relaxed it for up to about eight steps at one k-point, with the channel's inner planes held, and lined up the two sides by the potentials at their atoms. The insulator's edges are medians over 6 cells of the glass alone, which PET-MAD quenched and r²SCAN relaxed. They are from PBE0 with 1/ε∞ of exact exchange, in one snapshot of PET-MAD's zero-point and 300 K vibrations. The channel's edges are HSE06's at r²SCAN's lattice, with the valence edge raised as spin–orbit coupling raises r²SCAN's. The code is our DFT code, but for the channel's lattice and spin–orbit shift and the glass's ε∞, which are VASP's.", "check_against_measurements": {"summary": "This method failed its check, against internal photoemission from one group on 12 channels and photoemission from seven groups on silicon. Between channels, a change in the insulator's conduction edge over the channel's valence edge was 0.68 eV off (root mean square), where 0.5 was allowed and predicting no change gives 0.70. A change of insulator was 0.69 eV off for electrons, against 0.64, and 0.87 for holes, against 0.92. Without silica, both were about twice as far off as predicting no change. Against internal photoemission, the conduction edges of insulators other than silica lay 0.5 eV too low on silicon, on average, and 0.5 eV too high on germanium. Barriers for holes were 0.7 eV too high on average, and Al₂O₃'s and HfO₂'s on silicon 0.9 to 2.3 eV too high. Nine of the alloy channels weren't compared, SiGe among them. The channel's gap, which the barrier for electrons subtracts, is unchecked, as are the density, the permittivity and the bonds.", "properties": {}}, "caveats": ["The potential feels no long-range field, and it sets where the ions near the interface end up, and so the interface's dipole. Melting eight pairs again in r²SCAN moved their mean barriers by up to 0.7 eV, and the standard errors leave that out.", "A stack has a gap if r²SCAN gives it over 0.3 eV at its one k-point. The others are averaged in, and the mean is unsound if they are the majority.", "By our own rule, a cell is partly crystallised if its cations' strongest Bragg peak is over half a perfect crystal's. Glassy ones have 0.15 to 0.4 of it, and some lie between.", "The hybrid's gaps of these glasses can miss those of real films by about 2 eV either way. Silica's is 9.9 eV against a measured 8.9 (Afanas'ev and Stesmans, 2000)."], "against_photoemission": "This very pair wasn't compared. In the check's Hf₀.₉Si₀.₁O₂ on Si, the insulator's conduction edge over the channel's valence edge is 0.25 eV below one group's measured value, and the barrier for holes is 0.63 eV above one group's measured value. This design may miss by another amount.", "this_stack": {"electron_barrier_ev": 1.847, "hole_barrier_ev": 3.717, "r2scan_gap_at_one_k_point_ev": 1.113}, "mean_of_all_stacks": {"electron_barrier_ev": 2.022, "hole_barrier_ev": 3.543, "percent_with_a_gap": 90.0}, "partly_crystallised": false, "strongest_bragg_peak_of_the_cations": 0.188, "mean_atom_of_the_channel_faces": {"bonds_to_insulator_anions": 2.0, "bonds_to_insulator_cations": 0.0, "bonds_along_the_face": 0.0, "share_with_under_four_bonds": 0.0}, "largest_force_left_ev_angstrom": 0.084, "quench_ps": 13.8, "structure_from_learned_potential": {"lattice_angstrom": [[10.99, 0.0, 0.0], [0.0, 10.99, 0.0], [0.0, 0.0, 31.518]], "sites_fractional": [["Si", 0.0365, 0.0215, 0.4346], ["Si", 0.2387, 0.2277, 0.4331], ["Si", 0.0178, 0.521, 0.4348], ["Si", 0.2357, 0.7137, 0.4374], ["Si", 0.5322, 0.0467, 0.4467], ["Si", 0.7567, 0.2325, 0.4426], ["Si", 0.5175, 0.5255, 0.4377], ["Si", 0.726, 0.727, 0.4342], ["Ge", 0.1235, 0.3723, 0.3932], ["Si", 0.39, 0.1289, 0.3945], ["Ge", 0.1351, 0.8685, 0.3948], ["Si", 0.3792, 0.6235, 0.3911], ["Ge", 0.6311, 0.3715, 0.3993], ["Si", 0.8851, 0.1261, 0.3943], ["Ge", 0.6158, 0.8822, 0.3988], ["Si", 0.8772, 0.6295, 0.3923], ["Si", 0.9992, 0.2506, 0.3485], ["Ge", 0.2595, 0.0008, 0.3503], ["Si", 0.002, 0.7529, 0.3491], ["Ge", 0.2514, 0.4984, 0.3484], ["Si", 0.5061, 0.2548, 0.3503], ["Ge", 0.751, 0.0002, 0.3514], ["Si", 0.4992, 0.7554, 0.3497], ["Ge", 0.7511, 0.4983, 0.3502], ["Si", 0.1236, 0.1264, 0.3051], ["Si", 0.3764, 0.3736, 0.3051], ["Si", 0.1236, 0.6264, 0.3051], ["Si", 0.3764, 0.8736, 0.3051], ["Si", 0.6236, 0.1264, 0.3051], ["Si", 0.8764, 0.3736, 0.3051], ["Si", 0.6236, 0.6264, 0.3051], ["Si", 0.8764, 0.8736, 0.3051], ["Si", 0.9986, 0.0014, 0.2625], ["Si", 0.2514, 0.2486, 0.2625], ["Si", 0.9986, 0.5014, 0.2625], ["Si", 0.2514, 0.7486, 0.2625], ["Si", 0.4986, 0.0014, 0.2625], ["Si", 0.7514, 0.2486, 0.2625], ["Si", 0.4986, 0.5014, 0.2625], ["Si", 0.7514, 0.7486, 0.2625], ["Ge", 0.1236, 0.3736, 0.2189], ["Si", 0.3764, 0.1264, 0.2189], ["Ge", 0.1236, 0.8736, 0.2189], ["Si", 0.3764, 0.6264, 0.2189], ["Ge", 0.6236, 0.3736, 0.2189], ["Si", 0.8764, 0.1264, 0.2189], ["Ge", 0.6236, 0.8736, 0.2189], ["Si", 0.8764, 0.6264, 0.2189], ["Si", 0.9986, 0.2486, 0.1743], ["Ge", 0.2514, 0.0014, 0.1743], ["Si", 0.9986, 0.7486, 0.1743], ["Ge", 0.2514, 0.5014, 0.1743], ["Si", 0.4986, 0.2486, 0.1743], ["Ge", 0.7514, 0.0014, 0.1743], ["Si", 0.4986, 0.7486, 0.1743], ["Ge", 0.7514, 0.5014, 0.1743], ["Si", 0.1236, 0.1264, 0.1308], ["Si", 0.3764, 0.3736, 0.1308], ["Si", 0.1236, 0.6264, 0.1308], ["Si", 0.3764, 0.8736, 0.1308], ["Si", 0.6236, 0.1264, 0.1308], ["Si", 0.8764, 0.3736, 0.1308], ["Si", 0.6236, 0.6264, 0.1308], ["Si", 0.8764, 0.8736, 0.1308], ["Si", 0.9973, 0.9983, 0.0887], ["Si", 0.2542, 0.2482, 0.0896], ["Si", 0.9927, 0.5064, 0.089], ["Si", 0.2533, 0.746, 0.0865], ["Si", 0.5005, 0.9996, 0.0864], ["Si", 0.7506, 0.2515, 0.0889], ["Si", 0.4976, 0.4994, 0.0881], ["Si", 0.7515, 0.7521, 0.0857], ["Ge", 0.1198, 0.3735, 0.0516], ["Si", 0.3806, 0.1327, 0.0446], ["Ge", 0.1171, 0.868, 0.0448], ["Si", 0.3738, 0.614, 0.0421], ["Ge", 0.6246, 0.3752, 0.0454], ["Si", 0.8717, 0.1239, 0.0471], ["Ge", 0.6235, 0.8735, 0.0397], ["Si", 0.878, 0.6297, 0.0417], ["Si", 0.0146, 0.2343, 0.01], ["Ge", 0.2273, 0.0217, 0.0056], ["Si", 0.0242, 0.7251, 0.9974], ["Ge", 0.2222, 0.495, 0.9987], ["Si", 0.5165, 0.2428, 0.0007], ["Ge", 0.7341, 0.0335, 0.9958], ["Si", 0.5156, 0.7195, 0.001], ["Ge", 0.733, 0.5158, 0.9986], ["O", 0.8641, 0.2842, 0.8809], ["O", 0.8091, 0.273, 0.7794], ["Hf", 0.9921, 0.747, 0.8907], ["Hf", 0.4325, 0.6793, 0.6904], ["O", 0.9783, 0.7254, 0.5449], ["O", 0.4022, 0.9103, 0.5599], ["Hf", 0.2504, 0.4656, 0.6144], ["O", 0.7896, 0.4364, 0.6556], ["O", 0.972, 0.3068, 0.9677], ["O", 0.62, 0.8962, 0.8138], ["O", 0.0637, 0.2454, 0.7692], ["O", 0.441, 0.6769, 0.5648], ["Hf", 0.5309, 0.9591, 0.6818], ["Hf", 0.2087, 0.019, 0.8995], ["O", 0.1881, 0.2755, 0.6015], ["O", 0.1261, 0.6263, 0.888], ["O", 0.1343, 0.7963, 0.6255], ["O", 0.5883, 0.0644, 0.5714], ["Si", 0.9319, 0.3583, 0.5111], ["O", 0.0459, 0.1103, 0.9091], ["Hf", 0.8602, 0.0971, 0.8896], ["O", 0.4426, 0.7733, 0.9605], ["O", 0.307, 0.5796, 0.805], ["O", 0.6038, 0.9089, 0.896], ["Hf", 0.4171, 0.2948, 0.9009], ["O", 0.8638, 0.8979, 0.8687], ["Hf", 0.9635, 0.2972, 0.8189], ["O", 0.1747, 0.1198, 0.6761], ["O", 0.7801, 0.7733, 0.716], ["O", 0.388, 0.5244, 0.723], ["Si", 0.4445, 0.2398, 0.7905], ["O", 0.8306, 0.9574, 0.5569], ["Hf", 0.7411, 0.0971, 0.7779], ["Hf", 0.1142, 0.2622, 0.7117], ["O", 0.992, 0.9626, 0.4789], ["O", 0.5999, 0.6272, 0.6778], ["O", 0.6525, 0.1318, 0.4556], ["O", 0.4909, 0.3795, 0.788], ["Hf", 0.9117, 0.3638, 0.6176], ["O", 0.4509, 0.5041, 0.4826], ["O", 0.3282, 0.6133, 0.6425], ["Hf", 0.8971, 0.8535, 0.5144], ["O", 0.4323, 0.8329, 0.6481], ["O", 0.5561, 0.1382, 0.7885], ["O", 0.0379, 0.8839, 0.7027], ["O", 0.2543, 0.9571, 0.9541], ["Hf", 0.7975, 0.3247, 0.7143], ["Si", 0.4625, 0.0357, 0.5459], ["O", 0.6212, 0.6291, 0.9839], ["O", 0.3651, 0.45, 0.8696], ["O", 0.8228, 0.654, 0.8877], ["O", 0.7251, 0.0928, 0.8439], ["O", 0.3921, 0.1989, 0.8365], ["O", 0.2984, 0.7325, 0.4834], ["O", 0.2419, 0.9934, 0.6124], ["O", 0.8896, 0.4128, 0.5566], ["O", 0.3733, 0.9577, 0.8718], ["Hf", 0.9154, 0.6027, 0.7873], ["O", 0.763, 0.7038, 0.8032], ["O", 0.4856, 0.8288, 0.7258], ["O", 0.1008, 0.3495, 0.865], ["O", 0.4581, 0.3189, 0.962], ["Si", 0.1205, 0.8021, 0.7355], ["O", 0.8816, 0.4702, 0.8296], ["O", 0.5365, 0.6915, 0.8662], ["O", 0.4463, 0.1091, 0.6679], ["O", 0.5472, 0.6418, 0.7768], ["Hf", 0.1951, 0.5055, 0.8507], ["Hf", 0.3104, 0.1548, 0.6279], ["O", 0.9609, 0.4707, 0.479], ["O", 0.6284, 0.6218, 0.4466], ["O", 0.9196, 0.9987, 0.6422], ["Hf", 0.2312, 0.2699, 0.5356], ["O", 0.8267, 0.2773, 0.4863], ["O", 0.6104, 0.1365, 0.9875], ["O", 0.7692, 0.462, 0.9481], ["O", 0.1048, 0.8946, 0.8709], ["O", 0.1351, 0.892, 0.7754], ["O", 0.3023, 0.4285, 0.5532], ["O", 0.3651, 0.1491, 0.5606], ["O", 0.5494, 0.1761, 0.8968], ["O", 0.1242, 0.6214, 0.9873], ["O", 0.8664, 0.9556, 0.7696], ["O", 0.965, 0.3004, 0.6802], ["O", 0.2481, 0.7345, 0.7213], ["Hf", 0.0944, 0.9645, 0.6482], ["O", 0.8257, 0.2116, 0.6067], ["Hf", 0.2112, 0.5605, 0.749], ["O", 0.1254, 0.6163, 0.4488], ["O", 0.0681, 0.4867, 0.6194], ["Hf", 0.7779, 0.6119, 0.6808], ["Hf", 0.9976, 0.9278, 0.8146], ["O", 0.0481, 0.6724, 0.7438], ["Hf", 0.0343, 0.665, 0.599], ["O", 0.8359, 0.5113, 0.7343], ["Hf", 0.3468, 0.5978, 0.5233], ["Hf", 0.4933, 0.5359, 0.8231], ["Hf", 0.7522, 0.0526, 0.5997], ["Hf", 0.6389, 0.7917, 0.7617], ["O", 0.9645, 0.1081, 0.8308], ["O", 0.6183, 0.4534, 0.8627], ["O", 0.6184, 0.3252, 0.7087], ["O", 0.8879, 0.6729, 0.6366], ["Hf", 0.4436, 0.3564, 0.7079], ["O", 0.8138, 0.1347, 0.7151], ["O", 0.8013, 0.0425, 0.9453], ["O", 0.9794, 0.7828, 0.9531], ["O", 0.2939, 0.2788, 0.4772], ["O", 0.9879, 0.7392, 0.8232], ["O", 0.2155, 0.4132, 0.9495], ["O", 0.4745, 0.0328, 0.494], ["Hf", 0.3271, 0.7873, 0.598], ["Hf", 0.1044, 0.2832, 0.9249], ["O", 0.0567, 0.2822, 0.5204], ["O", 0.1267, 0.1487, 0.9904], ["Hf", 0.8332, 0.9526, 0.7001], ["O", 0.6926, 0.959, 0.6523], ["O", 0.183, 0.4244, 0.7091], ["Hf", 0.714, 0.7869, 0.8585], ["O", 0.3607, 0.2359, 0.7471], ["O", 0.1415, 0.1207, 0.4473], ["O", 0.211, 0.6343, 0.5718], ["O", 0.0894, 0.4942, 0.7951], ["O", 0.3644, 0.3435, 0.6504], ["Hf", 0.456, 0.8163, 0.9009], ["O", 0.2685, 0.1942, 0.9113], ["Hf", 0.7797, 0.4592, 0.8859], ["O", 0.658, 0.9765, 0.7324], ["O", 0.775, 0.7806, 0.4787], ["Hf", 0.5404, 0.0584, 0.8516]]}, "structure_after_r2scan": {"lattice_angstrom": [[10.99, 0.0, 0.0], [0.0, 10.99, 0.0], [0.0, 0.0, 31.518]], "sites_fractional": [["Si", 0.0332, 0.0213, 0.4333], ["Si", 0.2347, 0.2281, 0.4316], ["Si", 0.0141, 0.5214, 0.4332], ["Si", 0.2324, 0.7139, 0.4346], ["Si", 0.5251, 0.0449, 0.4462], ["Si", 0.7491, 0.2307, 0.4408], ["Si", 0.516, 0.527, 0.435], ["Si", 0.7238, 0.7271, 0.4333], ["Ge", 0.1193, 0.3719, 0.3926], ["Si", 0.3873, 0.1298, 0.3943], ["Ge", 0.1307, 0.8686, 0.3939], ["Si", 0.3776, 0.6246, 0.3896], ["Ge", 0.6277, 0.3711, 0.3986], ["Si", 0.8815, 0.1258, 0.3942], ["Ge", 0.6124, 0.8819, 0.3988], ["Si", 0.8749, 0.6313, 0.3916], ["Si", 0.9968, 0.2488, 0.3479], ["Ge", 0.2585, 0.0005, 0.3498], ["Si", 0.0006, 0.7518, 0.3482], ["Ge", 0.2498, 0.4974, 0.3478], ["Si", 0.5047, 0.2533, 0.3495], ["Ge", 0.7492, 0.9996, 0.351], ["Si", 0.4987, 0.7554, 0.3489], ["Ge", 0.7504, 0.4979, 0.3497], ["Si", 0.1236, 0.1264, 0.3051], ["Si", 0.3764, 0.3736, 0.3051], ["Si", 0.1236, 0.6264, 0.3051], ["Si", 0.3764, 0.8736, 0.3051], ["Si", 0.6236, 0.1264, 0.3051], ["Si", 0.8764, 0.3736, 0.3051], ["Si", 0.6236, 0.6264, 0.3051], ["Si", 0.8764, 0.8736, 0.3051], ["Si", 0.9986, 0.0014, 0.2625], ["Si", 0.2514, 0.2486, 0.2625], ["Si", 0.9986, 0.5014, 0.2625], ["Si", 0.2514, 0.7486, 0.2625], ["Si", 0.4986, 0.0014, 0.2625], ["Si", 0.7514, 0.2486, 0.2625], ["Si", 0.4986, 0.5014, 0.2625], ["Si", 0.7514, 0.7486, 0.2625], ["Ge", 0.1236, 0.3736, 0.2189], ["Si", 0.3764, 0.1264, 0.2189], ["Ge", 0.1236, 0.8736, 0.2189], ["Si", 0.3764, 0.6264, 0.2189], ["Ge", 0.6236, 0.3736, 0.2189], ["Si", 0.8764, 0.1264, 0.2189], ["Ge", 0.6236, 0.8736, 0.2189], ["Si", 0.8764, 0.6264, 0.2189], ["Si", 0.9986, 0.2486, 0.1743], ["Ge", 0.2514, 0.0014, 0.1743], ["Si", 0.9986, 0.7486, 0.1743], ["Ge", 0.2514, 0.5014, 0.1743], ["Si", 0.4986, 0.2486, 0.1743], ["Ge", 0.7514, 0.0014, 0.1743], ["Si", 0.4986, 0.7486, 0.1743], ["Ge", 0.7514, 0.5014, 0.1743], ["Si", 0.1236, 0.1264, 0.1308], ["Si", 0.3764, 0.3736, 0.1308], ["Si", 0.1236, 0.6264, 0.1308], ["Si", 0.3764, 0.8736, 0.1308], ["Si", 0.6236, 0.1264, 0.1308], ["Si", 0.8764, 0.3736, 0.1308], ["Si", 0.6236, 0.6264, 0.1308], ["Si", 0.8764, 0.8736, 0.1308], ["Si", 0.9962, 0.9985, 0.0883], ["Si", 0.2529, 0.2489, 0.0892], ["Si", 0.9928, 0.5061, 0.0888], ["Si", 0.2511, 0.7475, 0.0862], ["Si", 0.4994, 0.0004, 0.0861], ["Si", 0.7496, 0.2524, 0.0886], ["Si", 0.4968, 0.4998, 0.0879], ["Si", 0.7508, 0.7527, 0.0855], ["Ge", 0.1185, 0.3734, 0.0503], ["Si", 0.3777, 0.1317, 0.0435], ["Ge", 0.1147, 0.8688, 0.0432], ["Si", 0.372, 0.6156, 0.0419], ["Ge", 0.6223, 0.3747, 0.0443], ["Si", 0.8697, 0.1239, 0.0463], ["Ge", 0.6218, 0.8743, 0.039], ["Si", 0.8757, 0.628, 0.0411], ["Si", 0.0119, 0.234, 0.0091], ["Ge", 0.2247, 0.0222, 0.0039], ["Si", 0.0205, 0.7238, 0.9969], ["Ge", 0.2203, 0.4982, 0.998], ["Si", 0.5138, 0.241, 0.0001], ["Ge", 0.7307, 0.0351, 0.9955], ["Si", 0.5139, 0.7202, 0.0008], ["Ge", 0.7293, 0.5167, 0.9979], ["O", 0.8418, 0.2836, 0.8782], ["O", 0.7975, 0.275, 0.7767], ["Hf", 0.9768, 0.7498, 0.8901], ["Hf", 0.4237, 0.6804, 0.6895], ["O", 0.972, 0.7347, 0.5464], ["O", 0.3794, 0.9237, 0.5642], ["Hf", 0.2392, 0.4699, 0.6106], ["O", 0.7878, 0.4405, 0.653], ["O", 0.9679, 0.3065, 0.9667], ["O", 0.6036, 0.8965, 0.8123], ["O", 0.0518, 0.2489, 0.7692], ["O", 0.4383, 0.6768, 0.559], ["Hf", 0.5186, 0.9604, 0.6797], ["Hf", 0.1974, 0.0214, 0.8975], ["O", 0.1714, 0.2919, 0.5991], ["O", 0.1071, 0.6271, 0.8851], ["O", 0.1404, 0.8121, 0.6226], ["O", 0.5787, 0.0649, 0.5704], ["Si", 0.9245, 0.359, 0.5085], ["O", 0.0358, 0.1155, 0.9058], ["Hf", 0.8477, 0.0971, 0.8882], ["O", 0.441, 0.7763, 0.9603], ["O", 0.2926, 0.5796, 0.8032], ["O", 0.5909, 0.9102, 0.8943], ["Hf", 0.4105, 0.2995, 0.9005], ["O", 0.849, 0.8982, 0.867], ["Hf", 0.9472, 0.2981, 0.8186], ["O", 0.1672, 0.1177, 0.6761], ["O", 0.7662, 0.7736, 0.7148], ["O", 0.3731, 0.5268, 0.7209], ["Si", 0.4323, 0.2412, 0.7878], ["O", 0.82, 0.9667, 0.5544], ["Hf", 0.73, 0.0987, 0.7762], ["Hf", 0.1081, 0.2609, 0.7125], ["O", 0.99, 0.9629, 0.478], ["O", 0.5898, 0.6255, 0.6764], ["O", 0.646, 0.1298, 0.4551], ["O", 0.4778, 0.3818, 0.785], ["Hf", 0.9103, 0.3638, 0.6162], ["O", 0.4446, 0.5045, 0.4792], ["O", 0.3262, 0.6138, 0.6392], ["Hf", 0.8913, 0.8592, 0.5138], ["O", 0.4275, 0.8306, 0.6459], ["O", 0.5451, 0.1411, 0.7855], ["O", 0.0226, 0.8857, 0.6991], ["O", 0.2467, 0.9577, 0.9513], ["Hf", 0.7882, 0.3253, 0.7117], ["Si", 0.4513, 0.0405, 0.5459], ["O", 0.6178, 0.6294, 0.9824], ["O", 0.3491, 0.4503, 0.8675], ["O", 0.807, 0.6551, 0.8859], ["O", 0.712, 0.0909, 0.8416], ["O", 0.3794, 0.1991, 0.8333], ["O", 0.2928, 0.7352, 0.4811], ["O", 0.1752, 0.0466, 0.5982], ["O", 0.8875, 0.4092, 0.5551], ["O", 0.3614, 0.9596, 0.8697], ["Hf", 0.9002, 0.6041, 0.7862], ["O", 0.7466, 0.7039, 0.8019], ["O", 0.4729, 0.8304, 0.7239], ["O", 0.0836, 0.3522, 0.8646], ["O", 0.4544, 0.3174, 0.9611], ["Si", 0.1038, 0.8046, 0.7321], ["O", 0.8645, 0.4712, 0.8281], ["O", 0.518, 0.6941, 0.8649], ["O", 0.4266, 0.1011, 0.6619], ["O", 0.5304, 0.6436, 0.7753], ["Hf", 0.1789, 0.5057, 0.8493], ["Hf", 0.2897, 0.1636, 0.6249], ["O", 0.9537, 0.4738, 0.4773], ["O", 0.6277, 0.6205, 0.446], ["O", 0.9024, 0.9997, 0.64], ["Hf", 0.2204, 0.2693, 0.5332], ["O", 0.8175, 0.2804, 0.4841], ["O", 0.6082, 0.1378, 0.9843], ["O", 0.7617, 0.4621, 0.9465], ["O", 0.0901, 0.896, 0.8695], ["O", 0.1193, 0.8933, 0.7725], ["O", 0.2899, 0.4307, 0.5489], ["O", 0.3604, 0.159, 0.5593], ["O", 0.5382, 0.1781, 0.8938], ["O", 0.1229, 0.6237, 0.9848], ["O", 0.8534, 0.9561, 0.7678], ["O", 0.96, 0.2992, 0.6796], ["O", 0.2316, 0.736, 0.7178], ["Hf", 0.0781, 0.9772, 0.6434], ["O", 0.8157, 0.2155, 0.6071], ["Hf", 0.1962, 0.5652, 0.7479], ["O", 0.1263, 0.612, 0.447], ["O", 0.06, 0.4999, 0.6192], ["Hf", 0.7696, 0.6138, 0.679], ["Hf", 0.9848, 0.9271, 0.8129], ["O", 0.0321, 0.6752, 0.742], ["Hf", 0.0315, 0.6785, 0.6001], ["O", 0.8241, 0.5133, 0.7324], ["Hf", 0.3387, 0.5963, 0.5187], ["Hf", 0.4765, 0.5376, 0.822], ["Hf", 0.7427, 0.0558, 0.5988], ["Hf", 0.6246, 0.7936, 0.7607], ["O", 0.9489, 0.1088, 0.8287], ["O", 0.5989, 0.4523, 0.8629], ["O", 0.6084, 0.3287, 0.7045], ["O", 0.8846, 0.6846, 0.6377], ["Hf", 0.4333, 0.3612, 0.7061], ["O", 0.801, 0.1354, 0.7126], ["O", 0.7958, 0.0396, 0.9441], ["O", 0.9712, 0.7797, 0.9524], ["O", 0.2884, 0.2804, 0.4759], ["O", 0.9715, 0.7414, 0.8213], ["O", 0.2139, 0.4158, 0.9481], ["O", 0.4658, 0.0284, 0.494], ["Hf", 0.3282, 0.7749, 0.5955], ["Hf", 0.1015, 0.285, 0.9248], ["O", 0.0486, 0.2803, 0.5153], ["O", 0.1241, 0.1499, 0.9876], ["Hf", 0.8205, 0.9515, 0.6984], ["O", 0.6791, 0.9586, 0.6502], ["O", 0.1683, 0.4257, 0.7099], ["Hf", 0.6987, 0.7875, 0.8576], ["O", 0.3489, 0.237, 0.744], ["O", 0.1399, 0.1191, 0.4454], ["O", 0.2047, 0.6368, 0.5696], ["O", 0.0736, 0.499, 0.794], ["O", 0.3482, 0.3445, 0.6494], ["Hf", 0.4428, 0.8201, 0.9009], ["O", 0.2627, 0.1952, 0.909], ["Hf", 0.763, 0.4586, 0.8847], ["O", 0.6458, 0.9776, 0.7307], ["O", 0.7738, 0.7823, 0.4776], ["Hf", 0.5257, 0.0599, 0.8491]]}, "definitions": "The barrier for holes is the channel's valence edge less the insulator's, and that for electrons is the insulator's conduction edge less the channel's. By our own rule, the glass's valence edge passes over one filled level for every 20 anions, which in oxides usually puts it 0.2 to 0.7 eV under the highest, and with nitrogen can put it further. Its conduction edge passes over up to as many empty levels that are spread over fewer than ten atoms.", "run_times": ["r²SCAN and HSE06 on the channel's crystal in our DFT code (8 atoms): 120 s on 16 vCPUs (Intel Xeon).", "melt, quench and vibrations of the glass with PET-MAD, 6 runs (99 atoms): 1,576 to 2,757 s each on 4 vCPUs (AMD EPYC).", "r²SCAN relaxation of the glass in our DFT code, 6 runs (99 atoms): 158 to 299 s each on 16 vCPUs (AMD EPYC, Intel Xeon).", "levels of the glass in our DFT code, once with HSE06 and twice with dielectric-dependent PBE0, 6 runs (99 atoms): 419 to 753 s each on 16 vCPUs (AMD EPYC, Intel Xeon).", "melt and quench of the insulator on the channel with PET-MAD, 10 runs (218 atoms): 478 to 1,137 s each on 16 vCPUs (AMD EPYC, Intel Xeon).", "r²SCAN relaxation of the stack in our DFT code, 10 runs (218 atoms): 146 to 485 s each on 16 vCPUs (AMD EPYC, Intel Xeon)."]}